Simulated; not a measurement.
{"formula": "Cs2CuCl7", "space_group": "I4/mmm", "property": "band gap under pressure", "method": {"name": "r²SCAN+rVV10, from cells of slightly less and more volume with the shape and atoms relaxed, at 0 K", "program": "dft", "known_error": "In our tests of r²SCAN on nine mostly stiff crystals without moments, the gap's dE/d ln V was on average 1.0 eV from the measured one and its dE/dP 7 meV per GPa, though a soft crystal's error per GPa can be many times that."}, "notes": ["The remaining notes are on the crystal's structure and ground state.", "DFT overbinds the Cl₃⁻ ion. In our test of the free ion, Cl⁻ and Cl₂ bind by 1.07 eV in CCSD(T), but by 1.50 in r²SCAN and 1.29 in HSE06. So a crystal that holds it can seem more stable than it is, by about that difference for each ion. In our tests on three salts of Br₃⁻ and I₃⁻, which are measured from the solid halogens, r²SCAN and HSE06 differed by under 0.1 eV, against 0.6 to 0.7 for those of F₃⁻.", "r²SCAN+rVV10 puts Cu's and Ag's filled d levels too high, so such a compound's gap is typically 1 to 2 eV too narrow, and can close."], "caution": "Some of these results are doubtful; see the notes after them.", "structure": {"cell": {"a": 7.421, "c": 10.328}, "sites": [["Cs", "4d", 0, 0.5, 0.25], ["Cu", "2a", 0, 0, 0], ["Cl", "2b", 0, 0, 0.5], ["Cl", "4e", 0, 0, 0.2786], ["Cl", "8h", 0.2076, 0.2076, 0]], "relaxed_in": "r²SCAN+rVV10", "starting_structure": "a guess, made by putting other elements into another crystal's structure, and relaxing or resizing it with learned potentials"}, "values": {"gap_slope_with_pressure_meV_per_GPa": -25.9, "gap_slope_with_log_volume_eV": 0.48, "least_direct_gap_slope_with_log_volume_eV": 0.55, "hydrostatic_bulk_modulus_GPa": 18.6}, "ground_state": {"method": "r²SCAN+rVV10", "program": "dft", "energy_above_hull_meV_per_atom": 0, "band_gap_eV": 0.94, "magnetic_order": "none"}, "notes_on_the_results": {"notes": ["With 2% less and more volume (steps of 0.02 in ln V), and the shape and atoms relaxed, the pressure changes by +0.40 and −0.35 GPa, which is a bulk modulus of 18.6 GPa. Each 1% of volume changes a by 0.31% and c by 0.37%.", "The r²SCAN+rVV10 gap changes by −11 meV when squeezed and by +8 meV when stretched, so dE/d ln V is 0.48 eV and dE/dP is −25.9 meV per GPa.", "The least direct gap changes by −12 meV when squeezed and by +10 meV when stretched, so its dE/d ln V is 0.55 eV and its dE/dP is −29.7 meV per GPa.", "A slope of under 1 eV in the volume is within the method's error, so even its sign is unsure."]}, "run_times": {"this_property": ["r²SCAN+rVV10 relaxation in a fixed cell, 5 runs (10 atoms, 5×5×5 k-mesh): from 8 s (2 steps) to 11 s (4 steps) on 16 vCPUs (Intel Xeon), summing to 47 s.", "r²SCAN+rVV10 single point with band energies, 3 runs (10 atoms, bands at 34 k-points): from 19 s (45 k-points) to 21 s (3×3×3 k-mesh) on 4 vCPUs (Intel Xeon), summing to 60 s.", "Together these used 17 vCPU-minutes."]}}